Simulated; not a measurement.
{"material": "amorphous SiO₂/largely crystalline HfO₂ with an oxide layer of 75% Sc and 25% V", "family": "dipole layers between amorphous silica and largely crystalline hafnia", "design": {"dopant": "V", "codopant": "Sc", "share": 75}, "added_cations_1e14_per_cm2": {"Sc": 5.44, "V": 1.81}, "method": "Learned potentials made this structure. NEP89 quenched the two films, and PET-MAD relaxed them, and then, with every mass set to 25 u, melted the middle of the stack at 5000 K, held it at 3200 K for 4.5 ps, cooled it to 1400 K in 9 ps and then to 100 K, and relaxed it. r²SCAN at 500 eV (PAW, Γ point, dipole correction) then relaxed it for up to 12 steps, towards 0.12 eV/Å. Atoms tagged 0 stayed where the potentials put them, and those tagged 2 moved as one body. The undoped stacks' and crystalline oxides' values were calculated beforehand in the DFT code, with the same PAW files. A threshold shift is the vacuum step of a blank, which is the same stack with a layer of HfO₂, less this stack's.", "check_against_measurements": "This method missed its check: for six elements, differences between mean shifts were 0.32 V off, where 0.25 was allowed and predicting no change gives 0.44. That supports a large change's direction, and not its size. The other quantities are unchecked. Measured with Sc alone, in other stacks: −0.05 V for a whole film of its oxide, with fixed charge taken out (Adachi et al., ECS Transactions 11(4), 157, 2007). No measured shift was compared for V.", "limits": "There is no silicon channel, gate metal or fixed charge, and the layer was put at the interface by hand. The potentials have no explicit long-range electrostatics. PET-MAD's energies favour large dipoles more than r²SCAN's do, so it probably exaggerates differences between layers. The slab's free faces can set its gap. The melt's height is fixed by an assumed volume for each oxide, which the added thickness mostly repeats.", "note": "This is one small glass. Its step scatters from glass to glass by 0.6 to 1.2 V, depending on the layer, so only the mean of many is a prediction. A state's shares are as the DFT code divides it among the atoms, and another division would give other shares.", "zero_of_the_shifts": "The blank only adds HfO₂ to HfO₂, which should shift nothing, yet its vacuum step lies 0.26 ± 0.05 V from that of the stack with no layer, for an unknown cause. So the zero of these shifts is unsure by about that much, and those from the blank were mostly more negative than the measured ones. This layer's mean shift is negative from the blank and positive from the stack with no layer, so the calculation doesn't show which way it moves a threshold.", "threshold_shift_of_all_cells_V": {"mean": -0.195, "standard_error": 0.083, "cells": 126, "mean_from_the_stack_with_no_layer": 0.074}, "r2SCAN": {"vacuum_step_hafnia_less_silica_eV": 0.156, "slab_gap_eV": 2.57, "highest_filled_state_shares": {"Si": 0.0, "O": 0.95, "Hf": 0.05, "Sc": 0.0, "V": 0.0}, "lowest_empty_state_shares": {"Si": 0.0, "O": 0.25, "Hf": 0.04, "Sc": 0.01, "V": 0.7}, "threshold_shift_V": -0.777, "largest_force_left_eV_per_angstrom": 0.155, "dopants": {"Sc": {"effective_coordination_number": 4.66, "oxygen_bond_angstrom": 2.038, "share_of_its_oxygens_on_Si": 0.46, "share_of_its_oxygens_on_Hf": 0.65}, "V": {"effective_coordination_number": 3.81, "oxygen_bond_angstrom": 1.727, "share_of_its_oxygens_on_Si": 0.0, "share_of_its_oxygens_on_Hf": 0.89}}, "Si_O_Si_bridges": 40, "oxygens_on_one_Si": 16, "O_O_bonds": 0}, "structure_from_the_learned_potentials": {"cell_angstrom": [10.5, 10.5, 29.0], "elements": "Si O O Si Si O O O O Si O O O Si O Si O Si O O O O Si O Si Si Si Si O O Si O O O Si Si Si Si O O O O Si O O O Si O O O O O O O O Si O O O O O O O O O Si O Si O Si O Si O O O Hf O O Hf O Hf Hf Hf O O Hf Hf O Hf O O O Hf O Hf O O O O O Hf Hf O O Hf O Hf O O O O O O Hf Hf O O Hf O O O O O Hf O Hf O O O Hf O Hf O O O Hf Hf O O Hf O O O O O Sc O V O O O Sc O Sc Sc O O O O O O V O Sc O Sc", "tags": "0111101011101010110111000111001100110100100001010011111111011110001000012122112121212112222112111121222122111121111221221211222222122112121121211111111111111111111111", "positions_angstrom": [[6.169, 8.598, 8.491], [8.983, 2.841, 12.996], [9.622, 2.89, 10.095], [7.608, 1.953, 13.084], [10.143, 5.821, 12.224], [3.147, 6.063, 6.732], [2.973, 5.219, 11.052], [7.966, 6.501, 5.988], [5.507, 8.05, 9.886], [7.696, 9.358, 12.695], [5.137, 1.427, 12.76], [3.481, 0.656, 8.151], [8.614, 5.736, 12.762], [1.668, 5.991, 7.422], [4.872, 3.389, 10.986], [1.436, 3.488, 6.123], [2.567, 0.281, 12.308], [5.601, 1.955, 11.281], [7.749, 8.847, 8.682], [3.39, 9.486, 14.654], [5.159, 0.906, 10.173], [0.77, 6.45, 13.226], [9.06, 3.06, 6.468], [9.16, 4.525, 7.113], [2.323, 1.757, 8.339], [10.015, 2.929, 11.685], [7.01, 5.634, 13.166], [0.076, 7.124, 9.314], [2.502, 4.258, 5.11], [5.231, 5.897, 5.332], [8.872, 9.379, 9.75], [0.215, 4.337, 11.897], [0.892, 1.212, 8.861], [1.892, 6.64, 8.902], [5.457, 7.829, 11.483], [3.394, 8.302, 15.72], [6.396, 6.218, 6.476], [2.584, 2.444, 15.738], [6.425, 4.864, 7.413], [9.197, 1.808, 7.502], [10.288, 6.548, 10.779], [5.918, 7.503, 7.331], [6.14, 3.351, 6.836], [2.119, 2.193, 6.787], [5.834, 2.175, 7.905], [2.8, 2.923, 9.414], [3.899, 4.96, 5.759], [3.941, 7.933, 12.102], [10.445, 3.09, 5.528], [4.702, 3.563, 6.087], [6.243, 6.536, 12.008], [2.78, 2.915, 12.162], [1.849, 2.028, 14.321], [0.481, 1.687, 11.988], [6.077, 9.198, 12.224], [3.255, 3.683, 10.771], [7.167, 2.157, 11.493], [9.036, 0.469, 9.641], [7.493, 2.953, 5.953], [6.411, 4.124, 13.099], [8.464, 8.994, 11.297], [10.346, 8.723, 9.412], [9.554, 6.98, 15.639], [9.209, 6.753, 8.32], [0.376, 6.528, 6.501], [5.028, 0.92, 8.57], [7.944, 0.386, 13.109], [9.854, 1.72, 8.984], [5.696, 10.062, 8.07], [9.309, 6.097, 6.871], [1.32, 4.409, 7.482], [1.894, 1.64, 12.756], [7.415, 10.143, 22.073], [9.457, 6.306, 19.727], [2.161, 2.407, 23.838], [5.665, 3.779, 22.363], [0.612, 5.832, 17.573], [7.909, 8.508, 14.005], [3.917, 6.362, 23.466], [2.197, 6.269, 19.655], [2.165, 3.777, 22.365], [4.415, 5.684, 15.789], [9.164, 9.029, 22.366], [5.046, 8.518, 18.091], [5.667, 5.217, 23.889], [7.336, 1.888, 19.805], [0.649, 5.976, 15.528], [7.413, 7.617, 21.881], [0.417, 6.364, 23.466], [0.412, 7.616, 21.881], [9.164, 7.658, 23.839], [3.84, 0.155, 18.807], [2.011, 10.271, 18.084], [5.666, 10.467, 23.888], [2.269, 4.602, 18.392], [1.84, 1.044, 19.694], [6.699, 6.113, 14.679], [9.046, 3.563, 20.121], [2.162, 7.657, 23.841], [4.881, 7.61, 15.733], [2.164, 9.028, 22.367], [7.416, 6.364, 23.465], [3.909, 7.616, 21.882], [7.282, 2.283, 14.696], [0.415, 1.114, 23.463], [0.415, 10.141, 22.075], [0.316, 2.291, 19.849], [5.558, 6.225, 19.913], [0.372, 9.057, 18.284], [3.841, 5.147, 13.871], [0.411, 2.365, 21.879], [2.512, 6.941, 15.234], [0.469, 3.462, 18.274], [9.322, 4.782, 18.421], [7.437, 7.208, 19.657], [9.165, 10.467, 23.889], [3.908, 2.365, 21.88], [6.02, 2.295, 16.345], [0.416, 4.893, 22.076], [2.165, 10.466, 23.89], [2.18, 3.557, 20.242], [5.662, 2.408, 23.834], [5.731, 8.766, 20.269], [4.04, 7.473, 19.632], [2.168, 5.216, 23.89], [3.915, 1.114, 23.464], [9.162, 2.408, 23.835], [3.915, 4.892, 22.075], [5.662, 7.658, 23.837], [9.165, 3.779, 22.363], [3.902, 3.226, 18.329], [7.416, 1.115, 23.462], [3.914, 10.141, 22.076], [9.331, 1.045, 19.483], [5.697, 3.428, 20.285], [5.664, 9.029, 22.365], [3.821, 1.977, 19.86], [7.41, 2.368, 21.878], [5.571, 0.938, 20.098], [0.6, 7.567, 19.726], [9.166, 5.217, 23.889], [9.099, 8.709, 20.254], [7.416, 4.894, 22.073], [5.546, 0.476, 16.972], [6.917, 2.758, 18.066], [4.14, 9.956, 12.983], [2.413, 4.042, 16.204], [5.517, 10.08, 18.56], [3.916, 5.857, 17.802], [7.439, 5.519, 18.44], [8.696, 4.106, 16.512], [8.982, 9.696, 18.58], [2.147, 1.308, 16.8], [7.711, 7.533, 15.725], [2.769, 6.338, 12.671], [7.234, 0.092, 18.719], [5.634, 4.289, 16.423], [9.825, 1.832, 15.806], [7.852, 8.121, 17.852], [2.742, 8.712, 17.114], [0.047, 4.231, 14.735], [9.241, 3.184, 15.204], [4.198, 2.392, 15.25], [4.605, 3.384, 13.442], [2.268, 8.771, 20.157], [5.637, 4.572, 18.615]]}, "structure_after_r2SCAN": {"cell_angstrom": [10.5, 10.5, 29.0], "elements": "Si O O Si Si O O O O Si O O O Si O Si O Si O O O O Si O Si Si Si Si O O Si O O O Si Si Si Si O O O O Si O O O Si O O O O O O O O Si O O O O O O O O O Si O Si O Si O Si O O O Hf O O Hf O Hf Hf Hf O O Hf Hf O Hf O O O Hf O Hf O O O O O Hf Hf O O Hf O Hf O O O O O O Hf Hf O O Hf O O O O O Hf O Hf O O O Hf O Hf O O O Hf Hf O O Hf O O O O O Sc O V O O O Sc O Sc Sc O O O O O O V O Sc O Sc", "tags": "0111101011101010110111000111001100110100100001010011111111011110001000012122112121212112222112111121222122111121111221221211222222122112121121211111111111111111111111", "positions_angstrom": [[6.169, 8.598, 8.491], [9.204, 2.908, 12.796], [9.684, 2.954, 10.005], [7.871, 1.968, 12.927], [10.347, 5.891, 12.142], [3.147, 6.063, 6.732], [3.235, 5.29, 10.846], [7.966, 6.501, 5.988], [5.516, 8.123, 9.894], [7.949, 9.395, 12.635], [5.294, 1.496, 12.715], [3.481, 0.656, 8.151], [8.838, 5.789, 12.698], [1.668, 5.991, 7.422], [5.056, 3.384, 10.826], [1.436, 3.488, 6.123], [2.836, 0.364, 12.195], [5.736, 1.945, 11.218], [7.749, 8.847, 8.682], [3.272, 9.733, 14.703], [5.221, 0.88, 10.16], [1.027, 6.481, 13.103], [9.06, 3.06, 6.468], [9.16, 4.525, 7.113], [2.323, 1.757, 8.339], [10.245, 3.025, 11.533], [7.228, 5.75, 13.012], [0.112, 7.181, 9.256], [2.502, 4.258, 5.11], [5.231, 5.897, 5.332], [8.919, 9.39, 9.676], [0.423, 4.452, 11.657], [0.892, 1.212, 8.861], [1.892, 6.64, 8.902], [5.639, 7.97, 11.491], [3.586, 8.45, 15.596], [6.396, 6.218, 6.476], [2.779, 2.551, 15.55], [6.425, 4.864, 7.413], [9.197, 1.808, 7.502], [10.385, 6.725, 10.759], [5.918, 7.503, 7.331], [6.14, 3.351, 6.836], [2.119, 2.193, 6.787], [5.834, 2.175, 7.905], [2.87, 2.939, 9.355], [3.899, 4.96, 5.759], [4.147, 8.064, 12.149], [10.445, 3.09, 5.528], [4.702, 3.563, 6.087], [6.492, 6.674, 11.866], [2.987, 3.032, 12.07], [2.021, 2.065, 14.172], [0.741, 1.798, 11.779], [6.299, 9.301, 12.245], [3.449, 3.732, 10.646], [7.306, 2.15, 11.389], [9.03, 0.488, 9.637], [7.493, 2.953, 5.953], [6.607, 4.271, 12.916], [8.617, 8.957, 11.215], [10.388, 8.784, 9.232], [9.889, 6.789, 15.451], [9.209, 6.753, 8.32], [0.376, 6.528, 6.501], [5.028, 0.92, 8.57], [8.276, 0.428, 12.967], [9.854, 1.72, 8.984], [5.696, 10.062, 8.07], [9.309, 6.097, 6.871], [1.32, 4.409, 7.482], [2.121, 1.716, 12.614], [7.853, 10.367, 21.647], [9.804, 6.52, 19.429], [2.599, 2.632, 23.413], [6.103, 4.003, 21.937], [1.04, 6.108, 17.403], [8.296, 8.555, 13.909], [4.355, 6.587, 23.04], [2.702, 6.478, 19.317], [2.603, 4.002, 21.94], [4.892, 6.003, 15.391], [9.602, 9.253, 21.94], [5.755, 8.647, 17.629], [6.106, 5.441, 23.464], [7.796, 2.1, 19.399], [1.05, 5.889, 15.303], [7.851, 7.841, 21.456], [0.855, 6.588, 23.04], [0.85, 7.84, 21.456], [9.603, 7.883, 23.413], [4.332, 0.264, 18.468], [2.447, 10.354, 17.925], [6.104, 10.692, 23.463], [2.725, 4.81, 18.065], [2.32, 1.228, 19.415], [6.876, 6.313, 14.491], [9.464, 3.765, 19.715], [2.6, 7.882, 23.415], [5.107, 7.989, 15.234], [2.602, 9.252, 21.941], [7.854, 6.588, 23.039], [4.348, 7.84, 21.457], [7.523, 2.384, 14.484], [0.853, 1.339, 23.038], [0.853, 10.366, 21.65], [0.781, 2.484, 19.438], [5.974, 6.464, 19.487], [0.801, 9.178, 17.841], [4.071, 5.309, 13.641], [0.849, 2.59, 21.454], [2.78, 7.065, 15.103], [0.887, 3.723, 17.927], [9.725, 5.028, 18.098], [7.832, 7.49, 19.27], [9.603, 10.691, 23.463], [4.346, 2.59, 21.454], [6.226, 2.481, 16.1], [0.854, 5.117, 21.65], [2.604, 10.69, 23.464], [2.663, 3.752, 19.815], [6.1, 2.633, 23.409], [6.165, 8.995, 19.844], [4.463, 7.722, 19.138], [2.606, 5.44, 23.465], [4.353, 1.339, 23.038], [9.6, 2.633, 23.409], [4.353, 5.116, 21.65], [6.1, 7.883, 23.411], [9.603, 4.004, 21.938], [4.377, 3.347, 17.866], [7.854, 1.34, 23.036], [4.352, 10.366, 21.65], [9.794, 1.262, 19.077], [6.113, 3.645, 19.862], [6.102, 9.254, 21.939], [4.323, 2.146, 19.462], [7.848, 2.592, 21.453], [6.068, 1.126, 19.709], [1.014, 7.68, 19.276], [9.604, 5.442, 23.463], [9.528, 8.961, 19.83], [7.854, 5.119, 21.648], [5.9, 0.588, 16.538], [7.284, 2.975, 17.689], [4.308, 10.058, 13.109], [2.552, 4.167, 15.931], [6.022, 10.247, 18.133], [4.381, 6.049, 17.405], [7.851, 5.84, 17.927], [9.091, 4.198, 16.259], [9.473, 9.944, 18.15], [2.42, 1.446, 16.66], [8.158, 7.551, 15.62], [2.974, 6.428, 12.443], [7.699, 0.333, 18.245], [5.958, 4.475, 16.0], [10.091, 1.869, 15.56], [8.394, 8.37, 17.473], [3.302, 8.643, 17.167], [0.35, 4.218, 14.385], [9.536, 3.237, 14.957], [4.369, 2.527, 15.044], [4.824, 3.516, 13.297], [2.634, 9.002, 19.737], [6.081, 4.815, 18.209]]}, "run_times": ["melt and quench of 2 cells with the learned potential PET-MAD, 64 runs (166 atoms): 2,687 to 6,491 s each on 4 vCPUs (AMD EPYC, Intel Xeon).", "r²SCAN relaxation, 128 runs (166 atoms): 112 to 1,077 s each on 16 vCPUs (AMD EPYC, Intel Xeon).", "HSE06 single point, 4 runs (166 atoms): 555 to 1,062 s each on 16 vCPUs (AMD EPYC, Intel Xeon)."]}